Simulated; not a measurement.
{"title": "Cl₂ breaking the Si–Si chain bond of (*Si)(*SiH)₂SiH, on Si(110), with one H on each top Si atom", "sort": "cleavage of a chain bond", "process": "chemical etching, by neutral molecules or atoms in a vacuum, with no ions, light or solvent", "equation": "(*Si)(*SiH)₂SiH + Cl₂(g) → (*Si)(*SiH)SiHCl + *SiHCl", "notation": "A star marks an atom that is bound to the rest of the solid, a dot a dangling bond, and (g) one molecule or atom in the gas.", "surface": "Si(110), with one H on each top Si atom.", "molecules": ["Cl₂, chlorine"], "series": [{"series": "A molecule breaks one of a surface atom's bonds (the proton's relay: none; the surface: Si(110), with one H on each top Si atom; the site: 1; the bond: to *SiH (a chain bond); the atom's end groups: H; the atom's bonds to the solid: 3)", "what_changes": "the etchant", "here": "Cl₂"}, {"series": "A molecule breaks one of a surface atom's bonds (the etchant: Cl₂; the proton's relay: none; the surface: Si(110), with one H on each top Si atom; the site: 1; the atom's end groups: H; the atom's bonds to the solid: 3; the kind of bond: one to the solid)", "what_changes": "the bond", "here": "to *SiH (a chain bond)"}, {"series": "A molecule breaks one of a surface atom's bonds (the etchant: Cl₂; the proton's relay: none; the surface: Si(110), with one H on each top Si atom; the site: 1; the bond: to *SiH (a chain bond); the atom's bonds to the solid: 3)", "what_changes": "the atom's end groups", "here": "H"}, {"series": "A molecule breaks one of a surface atom's bonds (the etchant: Cl₂; the proton's relay: none; the atom's end groups: H; the atom's bonds to the solid: 3; the kind of bond: one to the solid)", "what_changes": "the surface and its site, and where an atom has unlike bonds the one that breaks", "here": "Si(110), with one H on each top Si atom; site 1; (*Si)(*SiH)₂SiH; bond to *SiH (a chain bond)"}], "method": {"slab": "The slab was cut from the bulk crystal, with 5 atomic layers and an H-capped back. The lowest layer and its H are held. For this record DFT relaxed all but the 24 held atoms of the slab's 84 (Si₆₀H₂₄), in a periodic cell of 11.53 by 10.87 Å at 90° (1.25 nm²) that is 22.5 Å high. The cell's sides and the held atoms' places were set beforehand, with our DFT code, another plane-wave PAW code.", "dft": "Plane-wave PAW DFT in VASP 6.6.1, with a cutoff of 500 eV, a 2×2 mesh of k-points shifted from Γ by 0.5 and 0.5 of a step, Gaussian smearing of 0.01 eV and a dipole correction. Each gas is one molecule in a box, at the same cutoff. The PAW datasets are VASP's Cl_h, H_GW and Si, whose projectors are applied in real space on slabs. Structures were converged on r²SCAN+rVV10's own forces, to 0.03 eV/Å unless a doubt says otherwise, by our optimiser, in which a learned potential only chooses the next point. Each energy is then a single point from a fresh start, with its total moment held at a whole number. Where a closed shell on a slab had orbitals that polarise easily, or a narrow gap, a start with opposed moments was tried too, and a triplet if that won, if the gap was narrow or, in r²SCAN+rVV10, if one atom had filled and empty levels close together. A molecule with a small gap was tried at other total moments. Other methods began from r²SCAN+rVV10's moments, and on a slab kept an open shell's total. The lowest state is given, and that search can miss a lower one. The values in HSE06-D3(BJ), rev-vdW-DF2 and RPBE are such single points on r²SCAN+rVV10's structures, and not those methods' own minima or saddles. RPBE has no dispersion term, so can put a state that dispersion binds, as it does a large adsorbed molecule, far too high. Short launches in RPBE start each run, seed its spins, and print the charges of r²SCAN+rVV10's orbitals, which they then hold still. Their energies and forces, of which VASP can warn, aren't used. HSE06's exact exchange is on VASP's coarser grid (PRECFOCK = Fast), which by an estimate puts about 1% of such cases off by 0.02 to 0.05 eV, or over 10% of a small value.", "search": "Paths were searched with the potential PET-MAD (PET-MAD-S 1.6, learned from r²SCAN without spin), with D3(BJ) added. From 2 choices of reacting atoms it relaxed 80 poses with the bonds half made, tried to climb from 2 of them to saddles, and drove the bonds from 26 other starts, and found 0 paths. A path, or another reaction altogether, may exist. Beside those counts, a second search from 22 new starts, with another learned potential, offered DFT no further path. Paths that begin after some other reaction were refused. That was so for 16 of the first search's tries, so another reaction may come first. Products with no other broken bond were also sought from every side of the bond. A further try sought open lines along which to lead the etchant to the bond, but none looked promising in PET-MAD, so DFT followed none.", "zero_point_terms": "They are harmonic, from the vibrations of 12 atoms at and around the reacting bonds, with all the others held. DFT's are from central differences of 0.03 Å, which soften the turning of an X–H, so that a free H₂'s or HF's reads up to about 200i cm⁻¹. "}, "known_errors": ["Where 17 saddles from the same search were set against experiments, mostly for small molecules on silicon and metals, r²SCAN+rVV10's energy from the gas was off by 0.38 eV on average (70% of their mean size), and too low in 16. Against seven measured activation energies of eliminations from silanes, halodisilanes and germanes in the gas, r²SCAN+rVV10 with zero-point terms was off by 0.18 eV on average (8%), and missed our mark on the changes between like reactions (0.28 eV off, or about 100% of their mean size). On those molecules ωB97M-V (7%) and CCSD(T) (5%) met our marks. The highest step of one atom's removal didn't predict the measured activation energies of eight whole etches of Si and SiO₂, and missed our mark. Three of those, all by halogens or their atoms, had a stage for which no path to a stable product was found, and the other five were off by 0.8 eV on average (about 80%). These checks, and any counts of repeated searches, are from calculations in our DFT code, another code. The quickest 26 of 28 steps that were searched afresh in both codes had the same sort of outcome, though in one a search found only a part of the path. Their r²SCAN+rVV10 barriers and other energies differed by a mean 0.018 eV (under 2%), and by at most 0.05 eV but for two reaction energies (0.13 and 0.28 eV), whose searches probably found different products. The other 2 weren't compared.", "In a random 44 steps with a whole barrier, a harder search from another seed moved that by a mean 0.04 eV (3%), and lowered no highest saddle by over 0.05 eV, but in two it found only a barrier 0.3 or 0.5 eV (5 or 48%) higher. Of eight with a partial or stray path, it lowered one by 1.05 eV (75% of those barriers' mean). Of 11 with no barrier, it gave a saddle in one. ", "Energies are electronic ones, extrapolated to no smearing, with no zero-point, thermal or entropy terms and no spin–orbit coupling. They hold for this slab and coverage, and the slab's size wasn't varied for this case."], "doubts": ["In this step both of the molecule's halves form new bonds. A step in which one atom is taken and the rest escapes as a radical wasn't searched, and may be easier."], "reacting_bonds": {"mechanism_searched": "The reacting Si atom gains Cl, and the Si atom from which it parts gains Cl.", "where_the_product's_search_began": "directly", "bonds_to_form": ["Si49–Cl85", "Si58–Cl86"], "bonds_to_break": ["Cl85–Cl86", "Si49–Si58"]}, "outcome": "No path for this step was found, so the barrier is unknown. The search ended thus: “The search with the potential found no path.” The product is the lowest that a separate search with the potential found, relaxed by DFT. That was the first search's, and a lower one was then found.", "values": [{"quantity": "barrier", "definition": "No path was found.", "eV": null}, {"quantity": "reaction energy", "definition": "The energy of the surface after the step less that of the reactants apart. It's negative where the step releases energy.", "eV": {"r²SCAN+rVV10": -2.14, "HSE06-D3(BJ)": -2.16, "rev-vdW-DF2": -1.94, "RPBE": -1.07}, "agreement": "The slab's 3 methods with dispersion agree on the sign, and span 0.22 eV, or 10% of r²SCAN+rVV10's value. RPBE, without dispersion, has the same sign as r²SCAN+rVV10.", "zero_point_term_to_add_eV": {"r²SCAN+rVV10": 0.08}}, {"quantity": "reaction energy to the lowest product found", "definition": "The same equation's energy, to the lowest product of a separate search over sites and conformers, which a learned potential proposed and DFT relaxed. No path to that product was calculated. This case's series take this value. Its route or site: directly. In it Si49 is bonded to H73, Cl85, Si46 and Si58; Si56 is bonded to H80, Cl86, Si53 and Si38; Cl85 is bonded to Si49; Cl86 is bonded to Si56.", "eV": {"r²SCAN+rVV10": -2.59, "HSE06-D3(BJ)": -2.62, "rev-vdW-DF2": -2.37, "RPBE": -1.55}, "agreement": "The slab's 3 methods with dispersion agree on the sign, and span 0.25 eV, or 10% of r²SCAN+rVV10's value. RPBE, without dispersion, has the same sign as r²SCAN+rVV10."}], "states": {"about": "All of these are r²SCAN+rVV10's, unless a key names another method. An atom's number is its place in the cell, and a bonded neighbour is any atom within about 1.3 times the sum of the covalent radii, which at a saddle can be a mere contact. Energies count from the surface before the step, with any arriving gas far away. Stiff vibrations are the harmonic ones above 1300 cm⁻¹, of the atoms around the reacting bonds alone. A slab's gap and edges are those of the whole thin slab at its k-points, surface states and underside included, so they aren't the material's own. Those points omit Γ, so they can overstate even the slab's gap, and serve only to compare states. Where a molecule has no bound empty level, its LUMO is a state of its box. The dipole is the whole cell's, and is positive where its positive end is on top. Bader's charges are left out where their basins were doubtful, and on a slab with covalent bonds between like atoms, where their signs can mislead. Hirshfeld's are on another scale, and are usually several times smaller. ", "in_order": [{"state": "the surface before the step", "is": "a minimum", "lengths_Å": {"Si49–Si58": 2.34}, "stiff_vibrations_per_cm": [2144, 2144, 2147, 2151], "bonded_neighbours_Å": {"Si49": "H73 1.49, Si56 2.34, Si58 2.34, Si46 2.35", "Si58": "H82 1.49, Si49 2.34, Si51 2.34, Si40 2.35"}, "hirshfeld_charges_e": {"Si49": 0.07, "Si58": 0.07}, "gap_eV": {"r²SCAN+rVV10": 2.07, "HSE06-D3(BJ)": 2.51}, "band_edges_from_the_vacuum_eV": {"r²SCAN+rVV10": {"highest_filled": -5.31, "lowest_empty": -3.23}, "HSE06-D3(BJ)": {"highest_filled": -5.55, "lowest_empty": -3.04}}, "dipole_e_Å": 0.0}, {"state": "the arriving gas", "is": "a molecule of Cl₂", "lengths_Å": {"Cl85–Cl86": 1.99}, "bonded_neighbours_Å": {"Cl85": "Cl86 1.99", "Cl86": "Cl85 1.99"}, "hirshfeld_charges_e": {"Cl85": 0.0, "Cl86": 0.0}, "homo_lumo_gap_eV": {"r²SCAN+rVV10": 3.5, "HSE06-D3(BJ)": 4.8}}, {"state": "the surface after the step", "is": "a minimum", "energy_eV": -2.14, "lengths_Å": {"Si49–Cl85": 2.07, "Si58–Cl86": 2.07, "Cl85–Cl86": 3.18, "Si49–Si58": 3.92}, "stiff_vibrations_per_cm": [2179, 2179, 2219, 2220], "bonded_neighbours_Å": {"Si49": "H73 1.48, Cl85 2.07, Si56 2.34, Si46 2.35", "Si58": "H82 1.48, Cl86 2.07, Si51 2.34, Si40 2.35", "Cl85": "Si49 2.07", "Cl86": "Si58 2.07"}, "hirshfeld_charges_e": {"Si49": 0.14, "Si58": 0.14, "Cl85": -0.07, "Cl86": -0.07}, "gap_eV": {"r²SCAN+rVV10": 2.04, "HSE06-D3(BJ)": 2.47}, "band_edges_from_the_vacuum_eV": {"r²SCAN+rVV10": {"highest_filled": -5.54, "lowest_empty": -3.5}, "HSE06-D3(BJ)": {"highest_filled": -5.79, "lowest_empty": -3.32}}, "dipole_e_Å": -0.17}]}, "structures": {"about": "Positions in Å of the reacting groups and the atoms that hold them, with the vacuum along +z. The minima and saddles are r²SCAN+rVV10's. The slab is periodic in its plane, so two bonded atoms may be printed a cell apart.", "the surface before the step": "Si40 7.69 6.80 12.96; Si46 5.77 2.72 12.96; Si49 5.77 4.09 14.87; Si51 9.61 4.09 14.87; Si56 3.84 5.43 14.87; Si58 7.69 5.43 14.87; H73 5.76 3.21 16.08; H82 7.69 6.30 16.08", "the surface after the step": "Si40 7.71 6.84 12.95; Si46 5.74 2.67 12.95; Si49 5.17 3.55 15.05; Si51 9.62 4.05 14.92; Si56 3.83 5.47 14.92; Si58 8.27 5.96 15.06; H73 4.11 2.61 15.47; H82 9.32 6.91 15.48; Cl85 6.54 3.17 16.56; Cl86 6.89 6.33 16.56"}, "run_times": ["search for the step's paths with the learned potential PET-MAD and D3(BJ), 2 runs (86 atoms): 2,978 to 3,521 s each on 16 vCPUs (AMD EPYC).", "starts for a second search with the learned potential PET-MAD and D3(BJ), 2 runs (86 atoms): 125 to 201 s each on 8 vCPUs (AMD EPYC).", "searches for saddles and their ends with a learned potential, and not DFT, 2 runs (86 atoms): 139 to 203 s each on one shared H100.", "search for the lowest product with the learned potential PET-MAD and D3(BJ) (86 atoms): 143 s on 16 vCPUs (AMD EPYC).", "single points of a molecule or a capped cluster in HSE06-D3(BJ), ωB97M-V, r²SCAN+rVV10, in a triple-zeta basis, in PySCF, 3 runs (2 to 25 atoms): 11 to 322 s each on 8 vCPUs (AMD EPYC, Intel Xeon).", "CCSD(T) of a molecule or a capped cluster in a triple-zeta basis, with MP2 in a quadruple-zeta one, in PySCF, 2 runs (23 to 25 atoms): 371 to 1,093 s each on 16 vCPUs (AMD EPYC).", "CCSD(T) of a molecule or a capped cluster in a triple-zeta basis, with MP2 in a quadruple-zeta one, in PySCF (2 atoms): 8 s on 8 vCPUs (Intel Xeon).", "search for open lines to the bond with the learned potential PET-MAD and D3(BJ) (86 atoms): 371 s on 16 vCPUs (Intel Xeon).", "search for an intact product with the learned potential PET-MAD and D3(BJ) (86 atoms): 299 s on 16 vCPUs (AMD EPYC)."]}